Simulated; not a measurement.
{"formula": "Ag4ZnF6", "space_group": "P4/mnc", "property": "band gap", "method": {"name": "HSE06, without phonons or spin–orbit coupling, but for the values that name the coupling", "program": "dft", "known_error": "In our tests on 80 compounds of Cu or Ag, HSE06 missed the measured gap by 0.35 eV on average, and was usually too narrow."}, "values": {"band_gap_eV": 2.52, "gap_type": "direct", "valence_top_at": "Γ", "conduction_bottom_at": "Γ", "least_direct_gap_eV": 2.52, "band_gap_with_spin_orbit_eV": 2.45}, "structure": {"cell": {"a": 6.556, "c": 7.083}, "sites": [["Ag", "8g", 0.1509, 0.6509, 0.25], ["Zn", "2a", 0, 0, 0], ["F", "4e", 0, 0, 0.2787], ["F", "8h", 0.1049, 0.2964, 0]], "relaxed_in": "r²SCAN", "starting_structure": "a calculated one from the Alexandria database"}, "ground_state": {"method": "r²SCAN", "program": "dft", "energy_above_hull_meV_per_atom": 54, "band_gap_eV": 1.12, "magnetic_order": "none"}, "notes_on_the_results": {"notes": ["The gap with spin–orbit coupling is HSE06's, less the 0.07 eV that the coupling takes from the gap in r²SCAN on this structure."]}, "run_times": {"this_property": ["HSE06 single point with band energies (22 atoms, 54 k-points, bands at 4 k-points): 45 s on 16 vCPUs (AMD EPYC).", "r²SCAN+SOC single point with band energies (22 atoms, 36 k-points, with a search for the band edges over many further k-points): 16 s on 16 vCPUs (AMD EPYC).", "Together these used 16 vCPU-minutes.", "Of these, the runs added for a study of the band edges with spin–orbit coupling (methods run: r²SCAN+SOC) used 4.3 vCPU-minutes.", "A calculation may also rest on runs that weren't added for it."]}}